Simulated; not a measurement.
{"formula": "ScWN3", "space_group": "R3c", "property": "point defect", "of": {"defect": "N on W's site"}, "method": {"name": "r²SCAN supercell at one k-point, searched from several starting structures in PBEsol, corrected for its size, and set against HSE06's band edges", "program": "VASP 6.6.1, with our DFT code for the band edges and the permittivity, and pydefect 0.10.1 for the correction"}, "notes": ["The remaining notes are on the crystal's structure and ground state.", "The gap in r²SCAN is typically 20 to 30% too narrow, by our tests.", "With spin–orbit coupling a gap in r²SCAN is usually too narrow, so it needn't be nearer the real one than the gap without."], "caution": "Some of these results are doubtful; see the notes after them.", "structure": {"cell": {"a": 5.318, "c": 14.16}, "sites": [["Sc", "6a", 0, 0, 0], ["W", "6a", 0, 0, 0.2207], ["N", "18b", 0.0545, 0.3402, 0.2782]], "relaxed_in": "r²SCAN", "starting_structure": "a calculated one from the Alexandria database"}, "values": {"host_band_gap_eV": 2.44, "stable_charges": null, "transition_levels": [{"charges": "+3/+1", "above_valence_band_eV": null, "below_conduction_band_eV": null}, {"charges": "+1/-1", "above_valence_band_eV": 1.53, "below_conduction_band_eV": 0.91}, {"charges": "-1/-3", "above_valence_band_eV": 2.08, "below_conduction_band_eV": 0.36}], "formation_energy_with_fermi_level_at_valence_band_top_eV": {"+3": null, "+2": 2.03, "+1": 3.24, "0": 5.52, "-1": 6.3, "-3": 10.46}, "formation_energy_with_fermi_level_in_mid_gap_eV": null, "growth_for_these_energies": {"chemical_potentials_from_elements_at_0_K_eV": {"N": 0.0, "W": -1.4}, "in_equilibrium_with": ["the phases into which the crystal would decompose, in its place", "solid W₂N₃ from the Materials Project"]}}, "ground_state": {"method": "r²SCAN", "program": "our DFT code", "energy_above_hull_meV_per_atom": 49, "magnetic_order": "none"}, "notes_on_the_results": {"notes": ["Charges from +3 to −3 were calculated, in a supercell of 80 atoms whose images lie 10.6 Å apart. There, at one mean-value k-point, away from Γ, VASP relaxed a range of defect structures with PBEsol, and then, with r²SCAN, the best at each charge that the defect held. A relaxation stops, often at its first step in the second functional, once it is predicted to gain under 4 meV more in the first or 8 meV in the second, and that gain is counted. One that runs out of steps may have up to 50 meV left. The size correction (after Kumagai and Oba) uses a static permittivity of 23 to 90 by axis.", "Aligned by the mean electrostatic potential, HSE06's valence-band top lies 0.42 eV below r²SCAN's, and its conduction-band bottom 0.27 eV above r²SCAN's, whose gap is 1.75 eV with the supercell's settings. These values leave out spin–orbit coupling, which narrows the ground state's gap by 0.11 eV. Unless it is said below, a deep level stays put while those edges move, so its depth changes by that edge's shift.", "The level (+1/−1) takes more than one electron at once (negative U), and there the charge 0 lies 0.75 eV higher. The level (−1/−3) takes more than one electron at once (negative U), and there the charge −2 lies 1.03 eV higher.", "At a charge of −1, it has 3 N at 1.36 Å, where W had 6 N at 1.87 to 2.24 Å (of which 3 N are now 3.07 Å away), and lies 0.9 Å off the site. At a charge of +1, it has 2 N at 1.18 Å, where W had 6 N at 1.87 to 2.24 Å (of which 4 N are now 2.62 to 3.44 Å away), and lies 0.9 Å off the site, and one N atom has moved 1.1 Å away from the defect's site, and two N have formed a bond of 1.47 Å. At a charge of −3, it has 1 N at 1.14 Å, where W had 6 N at 1.87 to 2.24 Å (of which 5 N are now 2.19 to 2.90 Å away), and lies 0.6 Å off the site. At a charge of +3, it has 2 N at 1.24 to 1.33 Å, where W had 6 N at 1.87 to 2.24 Å (of which 4 N are now 2.28 to 3.14 Å away), and lies 1.3 Å off the site, and one N atom has moved 1.5 Å off its site, and two N have formed a bond of 1.13 Å.", "By these energies the crystal can't form from N₂ at 1000 K and 1 bar (−1.03 eV for N), so, of the growths that its competing phases allow, the one that needs the least of that gas is taken, whether or not it is the best. These energies put the crystal 48 meV per atom above its competing phases of other formulas, so it is taken as level with them, which narrows the chemical potentials' range or fixes them.", "Its structures include those of a second search, for the crystal's doping limits, which chooses its own starting structures and charges. That search found the best at charges of +1, −2 and −3. Each of those new best structures, as PBEsol had it, was also relaxed at the charges beside its own, which gave a new or lower structure at a charge of +2. Such a structure was kept in place of the first search's only if r²SCAN put it over 0.05 eV lower, both with and without the size correction and the band edges' moves.", "With the Fermi level at the valence-band top, the formation energy is 9.41 eV at a charge of −2. By these runs that charge is never stable.", "This N has no valence electron left to give once the defect's charge is −1, so at +1 and +3 the further holes are on the host's atoms. Only the nearest neighbours are listed, so longer bonds may be left out. HSE06 often makes so wide a gap too narrow, by a few tenths of an eV or, in the widest, by over 2 eV, so levels may lie further from one edge or both than is given, and one just inside the true gap may be missed. The edges' error also passes into the formation energies of charged states, and of those with a shallow or localised carrier.", "With two or more holes, this defect may have a lower structure than the search found, since the atoms around it can then bond or move in more ways than were tried. So the values that this is likeliest to change aren't given, and the others are for the structures that were found."], "on_the_method": {"known_error": "This sort of defect wasn't checked systematically, but donors' levels deeper than 0.1 eV were 0.4 eV from measured ones on average, and anion vacancies' 0.6 eV; formation energies were 0.5 eV off for Schottky and Frenkel pairs, nearly all in halides, and a like calculation of neutral oxygen vacancies was 0.8 eV off."}}, "run_times": {"this_property": ["Our DFT code, r²SCAN single point (10 atoms, 108 k-points): 9 s on 4 vCPUs (AMD EPYC).", "Our DFT code, HSE06 single point with band energies (10 atoms, 108 k-points, bands at 4 k-points): 41 s on 16 vCPUs (AMD EPYC).", "Our DFT code, r²SCAN single point with band energies (10 atoms, 196 k-points, bands at 4 k-points): 10 s on 4 vCPUs (AMD EPYC).", "Our DFT code, r²SCAN DFPT Γ-point phonons, permittivity and Born charges with their ground state (10 atoms, 5×5×5 k-mesh, further k-points of its own for the field's response): 23 s on 16 vCPUs (AMD EPYC).", "pydefect, finite-size charge corrections, 39 runs: 2 to 4 s each on 4 vCPUs, summing to 1.7 min.", "A calculation may also rest on runs that weren't added for it.", "Its runs, timed or not, include those on the perfect crystal, and any on an element, but not those behind its hull of competing phases."]}}